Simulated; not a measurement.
{"formula": "NaPrTe2", "space_group": "Fd-3m", "property": "point defect", "of": {"defect": "interstitial H"}, "method": {"name": "DD-RSH-CAM supercell at one k-point, with the atoms held where r²SCAN+rVV10 left them after a search in PBEsol, and corrected for its size", "program": "VASP 6.6.1, with our DFT code for the band gap and the permittivities, and pydefect 0.10.1 for the correction", "known_error": "Hydrogen's levels were 0.13 eV from measured ones on average in eight semiconductors."}, "notes": ["Charges from +1 to −1 were calculated, in a supercell of 64 atoms whose images lie 12.9 Å apart. There, at one mean-value k-point, away from Γ, VASP relaxed ten defect structures with PBEsol, and then, with r²SCAN+rVV10, the best at each charge that the defect held. A relaxation stops, often at its first step in the second functional, once it is predicted to gain under 4 meV more in the first or 8 meV in the second, and that gain is counted. One that runs out of steps may have up to 50 meV left. The size correction (after Kumagai and Oba) uses a static permittivity of 15.7.", "VASP then ran DD-RSH-CAM on four of the defect's structures and on the perfect cell, with the atoms held. Those are the states that were stable in r²SCAN or might become so, and the hybrid hasn't tested any other charge. The valence-band top is the perfect cell's highest level, moved by r²SCAN's step from its k-point to the true top, and the gap of 1.9 eV is DD-RSH-CAM's by our DFT code. These values leave out spin–orbit coupling, which narrows the ground state's gap by 0.29 eV. The 4f electrons of Pr are held in the core, so any band edge, level or trapping that they would bring is left out. DD-RSH-CAM's share of exact exchange falls from 100% at short range to 14% at long range, which is the inverse of the crystal's electronic permittivity, and is half way between at 0.4 Å.", "Only its likeliest places were calculated, so a lower one may have been missed. Only the nearest neighbours are listed, so longer bonds may be left out.", "The remaining notes are on the crystal's structure and ground state.", "Pr is calculated as trivalent, with its 4f electrons held in the core, so their moment and levels are left out. Its PAW file is pslibrary's, regenerated with an added f projector that was set by agreement with VASP.", "The gap in r²SCAN+rVV10 is typically 20 to 30% too narrow, by our tests.", "With spin–orbit coupling a gap in r²SCAN+rVV10 is usually too narrow, so it needn't be nearer the real one than the gap without.", "The ground state's values with spin–orbit coupling are our DFT code's without it, plus the changes that VASP finds in r²SCAN, since our DFT code can't add it with our PAW files that hold 4f electrons in the core."], "caution": "The crystal's structure or ground state is in some doubt; see the notes after the results.", "values": {"host_band_gap_eV": 1.86, "stable_charges": [1, -1], "transition_levels": [{"charges": "+1/-1", "above_valence_band_eV": 1.1, "below_conduction_band_eV": 0.77}]}, "structure": {"origin_choice": 2, "cell": {"a": 12.869}, "sites": [["Na", "16c", 0, 0, 0], ["Pr", "16d", 0.5, 0.5, 0.5], ["Te", "32e", 0.2516, 0.2516, 0.2516]], "relaxed_in": "r²SCAN+rVV10", "starting_structure": "a measured one from the Crystallography Open Database"}, "ground_state": {"method": "r²SCAN+rVV10", "program": "our DFT code", "energy_above_hull_meV_per_atom": 0, "magnetic_order_without_4f_moments": "none"}, "notes_on_the_results": {"notes": ["As the Fermi level rises through the gap, the defect's charge goes from +1 to −1. (+1/−1) lies 1.10 eV above the valence-band top and 0.77 eV below the conduction-band bottom. It takes more than one electron at once (negative U), and there the charge 0 lies 0.30 eV higher.", "Counting from the valence-band top, the study from r²SCAN+rVV10's energies, in HSE06's gap of 1.6 eV, has (+1/−1) at 0.76 eV. That puts (+1/−1) 0.87 eV below HSE06's conduction-band bottom.", "At a charge of +1, it has 1 Te at 1.75 Å. At a charge of −1, it has 4 Pr at 2.52 Å and 4 Te at 3.01 Å.", "The remaining notes are on the crystal's structure and ground state.", "The ground state's band edges weren't searched for again with spin–orbit coupling, so its gap with that may be too wide."]}, "run_times": {"this_property": ["Our DFT code, r²SCAN DFPT permittivity and Born charges with their ground state (16 atoms, 4×4×4 k-mesh, 6×6×6 k-mesh for the field's response in a reduced basis): 5.9 min on 16 vCPUs (AMD EPYC).", "Our DFT code, RPA@r²SCAN dielectric matrix at one q-point with its ground state (16 atoms, 1 k-point, 2,223 empty bands, 100 eV screening cutoff): 1.7 min on 16 vCPUs (Intel Xeon).", "Our DFT code, DD-RSH-CAM single point (16 atoms, 3×3×3 k-mesh): 62 s on 16 vCPUs (Intel Xeon).", "Our DFT code, r²SCAN single point, 2 runs (16 atoms): 5 s (16 k-points) and 10 s (4×4×4 k-mesh) on 4 vCPUs.", "Our DFT code, r²SCAN single point with band energies, 3 runs (16 atoms): from 9 s (16 k-points, bands at 2 k-points) to 35 s (16 k-points, bands at 22 k-points) on 4 vCPUs (Intel Xeon), summing to 59 s.", "Our DFT code, HSE06 single point (16 atoms, 3×3×3 k-mesh): 66 s on 16 vCPUs (Intel Xeon).", "Our DFT code, r²SCAN DFPT Γ-point phonons, permittivity and Born charges with their ground state (16 atoms, 4×4×4 k-mesh, 6×6×6 k-mesh for the field's response in a reduced basis): 2.1 min on one H100 GPU.", "pydefect, finite-size charge corrections, 18 runs: 2 s each on 4 vCPUs, summing to 36 s.", "Its runs, timed or not, include those on the perfect crystal, and the semilocal search for the defect's structures."]}}